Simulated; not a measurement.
{"formula": "Pd3GaSb", "space_group": "P2_1/m", "property": "optical response and colour of a metal", "method": {"name": "r²SCAN", "program": "dft", "known_error": "In our tests on 21 metals, its reflectance near 633 nm missed the measured one by 4 percentage points in the median, but by 19 to 28 in copper, TiN and AuAl₂, and in an earlier test by 38 in VN."}, "notes": ["The spectrum is that of independent particles, without local fields or spin–orbit coupling. The free electrons' damping isn't calculated, but taken as 0.1 eV. The transitions between bands are smeared by 0.1 eV, and their lifetimes, which would smooth peaks and dips, are left out.", "A reflectance is a flat surface's at normal incidence, and the colour is that of its mirror reflection in daylight. They and ε are means over polarisations. The film is free-standing and has that mean ε, and the sunlight is AM1.5G. The sphere is far smaller than the wavelength, and a value for a range is a mean over photon energy.", "The lowest plasmon is taken as the first energy at which ε₁ rises through zero with an ε₂ under 2, or under 5 if that zero is sharp. The strongest peak of energy loss can lie far higher. Over 8 eV ε₁ often grazes zero, so the plasmon can be many eV wide, and another zero could have counted. Its energy hasn't been tested against measurement."], "structure": {"cell": {"a": 6.489, "b": 3.73, "c": 7.688, "beta": 109.88}, "sites": [["Pd", "2e", 0.0354, 0.25, 0.1349], ["Pd", "2e", 0.3065, 0.25, 0.5035], ["Pd", "2e", 0.318, 0.25, 0.89], ["Ga", "2e", 0.853, 0.25, 0.363], ["Sb", "2e", 0.672, 0.25, 0.7972]], "relaxed_in": "r²SCAN", "starting_structure": "a calculated one from the Alexandria database"}, "values": {"unscreened_plasma_energy_of_free_electrons_eV": 4.65, "least_unscreened_plasma_energy_over_polarisations_eV": 3.71, "polarisation_of_plasmon_and_onset": "in the direction in which the crystal conducts best", "lowest_plasmon_eV": 14.28, "interband_onset_eV": null, "reflectance_percent": {"450 nm": 51, "550 nm": 56, "633 nm": 60, "650 nm": 61}, "permittivity_at_633_nm": {"ε1": -6.2, "ε2": 18}, "interband_ε2": {"0.5 eV": 65, "0.75 eV": 47, "1 eV": 37, "1.25 eV": 30, "1.5 eV": 26, "2 eV": 17, "3 eV": 11, "5 eV": 6.9}, "plasmonic_quality_−ε1/ε2_at_633_nm": 0.34, "colour_CIELAB": {"L*": 80, "a*": 1, "b*": 5, "C*": 5}, "sunlight_absorbed_by_an_opaque_piece_percent": 37, "daylight_through_a_10_nm_film_percent": 27, "width_of_hyperbolic_range_eV": 0.0, "absorption_of_a_small_sphere_in_water_um2_per_um3": {"400 to 700 nm": 19, "700 to 1350 nm": 4.6}, "mean_interband_ε2_from_800_to_2500_nm": 39}, "ground_state": {"method": "r²SCAN", "program": "dft", "energy_above_hull_meV_per_atom": 91, "magnetic_order": "none"}, "notes_on_the_results": {"notes": ["The free electrons' plasma energy is 4.65 eV (5.2 along b, 4.9 nearly perpendicular to the bc plane and 3.7 at 9° from c). The plasmon is given for light polarised in the direction in which the crystal conducts best. That polarisation's ε₁ first rises through zero at 9.09 eV, but with an ε₂ of 2.6 that is too damped to count as a plasmon. With such a loss a zero counts only if its width is under a fifth of its energy, and this one's width is more than that energy. The lowest zero that is sharp, or has little loss, is the plasmon at 14.28 eV.", "For light polarised in the direction in which the crystal conducts best, the ε₂ of the transitions between bands is already over 1 at 0.3 eV, the lowest energy that is looked at, so no onset is given. A clear window, in which it stays under 1 just above the plasmon, is looked for only where the plasmon lies under 5 eV.", "At 633 nm, depending on the polarisation, the reflectance runs from 57 to 62%, a contrast of 6 points by the unrounded values.", "The absorption of a small sphere of it in water has no strong, clear peak between 0.5 and 5 eV, but rises to 70 μm² per μm³ by 5 eV. The sphere's plasmon needs ε₁ near −3.5 and a small ε₂.", "From 0.76 eV to 1.64 eV, ε₁ is negative for one polarisation and positive for another, and that is the widest of several such stretches. But to count as hyperbolic it has to be larger in size than ε₂ in both, and no such range is 0.05 eV wide. Within that stretch it comes nearest at 0.96 eV, where ε is −29 + 40i at 32° from a and 11 + 37i at 12° from c."]}, "run_times": {"this_property": ["r²SCAN single point with independent-particle optics (10 atoms, 360 k-points, 180-point k-mesh for the optics, 166 bands, k·p interpolation between the k-points): 85 s on 16 vCPUs (Intel Xeon)."]}}